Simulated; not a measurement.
{"material": "amorphous SiO₂/largely crystalline HfO₂ with an oxide layer of 50% Dy and 50% Ra", "family": "dipole layers between amorphous silica and largely crystalline hafnia", "design": {"dopant": "Dy", "codopant": "Ra", "share": 50}, "added_cations_1e14_per_cm2": {"Dy": 3.63, "Ra": 3.63}, "method": "Learned potentials made this structure. NEP89 quenched the two films, and PET-MAD relaxed them, and then, with every mass set to 25 u, melted the middle of the stack at 5000 K, held it at 3200 K for 4.5 ps, cooled it to 1400 K in 9 ps and then to 100 K, and relaxed it. r²SCAN in our DFT code at 500 eV (PAW, Γ point, dipole correction) then relaxed it for up to 12 steps, towards 0.12 eV/Å. Atoms tagged 0 stayed where the potentials put them, and those tagged 2 moved as one body. The undoped stacks' and crystalline oxides' values were calculated beforehand in our DFT code, with the same PAW files. A threshold shift is the vacuum step of a blank, which is the same stack with a layer of HfO₂, less this stack's. The learned potential is poor for open 4f shells, so it melted Y in place of Dy, and only the DFT relaxation tells the two apart. There Dy is trivalent, with its 4f electrons held in the core, so their levels are left out of the gap.", "check_against_measurements": "This method missed its check: for six elements, differences between mean shifts were 0.32 V off, where 0.25 was allowed and predicting no change gives 0.44. That supports a large change's direction, and not its size. The other quantities are unchecked. Measured with Dy alone, in other stacks: about −0.25 V from a 1 nm cap, of which an unknown share reached the interface (Van Elshocht et al., Journal of Vacuum Science and Technology B 27, 209, 2009). No measured shift was compared for Ra.", "limits": "There is no silicon channel, gate metal or fixed charge, and the layer was put at the interface by hand. The potentials have no explicit long-range electrostatics. PET-MAD's energies favour large dipoles more than r²SCAN's do, so it probably exaggerates differences between layers. The slab's free faces can set its gap. The melt's height is fixed by an assumed volume for each oxide, which the added thickness mostly repeats.", "note": "This is one small glass. Its step scatters from glass to glass by 0.6 to 1.2 V, depending on the layer, so only the mean of many is a prediction. A state's shares are as our DFT code divides it among the atoms, and another division would give other shares.", "caution": "Some of these results are doubtful; see the notes after them.", "zero_of_the_shifts": "The blank only adds HfO₂ to HfO₂, which should shift nothing, yet its vacuum step lies 0.26 ± 0.05 V from that of the stack with no layer, for an unknown cause. So the zero of these shifts is unsure by about that much, and those from the blank were mostly more negative than the measured ones.", "threshold_shift_of_all_cells_V": {"mean": -0.805, "standard_error": 0.084, "cells": 126, "mean_from_the_stack_with_no_layer": -0.534}, "r2SCAN": {"vacuum_step_hafnia_less_silica_eV": -0.988, "slab_gap_eV": 4.077, "highest_filled_state_shares": {"O": 0.93, "Si": 0.0, "Hf": 0.03, "Ra": 0.02, "Dy": 0.01}, "lowest_empty_state_shares": {"O": 0.39, "Si": 0.0, "Hf": 0.61, "Ra": 0.0, "Dy": 0.0}, "threshold_shift_V": -0.873, "largest_force_left_eV_per_angstrom": 0.053, "dopants": {"Dy": {"effective_coordination_number": 5.26, "oxygen_bond_angstrom": 2.262, "share_of_its_oxygens_on_Si": 0.7, "share_of_its_oxygens_on_Hf": 0.45}, "Ra": {"effective_coordination_number": 7.01, "oxygen_bond_angstrom": 2.841, "share_of_its_oxygens_on_Si": 0.37, "share_of_its_oxygens_on_Hf": 0.74}}, "Si_O_Si_bridges": 41, "oxygens_on_one_Si": 14, "O_O_bonds": 0}, "structure_from_the_learned_potentials": {"cell_angstrom": [10.5, 10.5, 29.0], "elements": "O O O O Si O Si O O O O O Si O O Si Si Si O Si Si O O O Si O Si O O Si O O O Si O O O O O Si Si O O Si O O O O O Si Si O O O O O O Si Si O Si O O O Si Si O O Si O O Si O Hf Hf O O O O O O O O O O O O Hf O O Hf Hf O O O Hf Hf O O Hf O Hf Hf O Hf Hf Hf Hf O O Hf O Hf O O O O O O O O O O Hf O O O O Hf Hf Hf Hf O O O O Hf O Hf O O Hf O O Ra Ra Ra Dy O O Dy Dy O O Dy O O O Ra O O O", "tags": "010011110010000101000110111100010010000011101100100010111111000110101101212112222211122112221222111211121121112222121111211121222112122222212111111111111111111111", "positions_angstrom": [[7.958, 3.794, 7.389], [6.236, 8.481, 9.764], [5.118, 6.359, 5.089], [9.864, 5.05, 5.838], [2.896, 9.729, 9.28], [2.9, 3.31, 9.574], [6.874, 3.417, 15.168], [0.369, 3.105, 9.136], [9.252, 0.925, 7.541], [0.346, 1.408, 5.408], [9.577, 7.884, 13.23], [6.62, 9.999, 7.403], [1.799, 3.466, 8.352], [5.679, 4.941, 7.178], [5.818, 0.955, 5.23], [1.484, 8.053, 11.202], [1.825, 1.175, 6.085], [6.86, 7.291, 10.733], [1.164, 7.209, 6.296], [4.845, 2.131, 5.781], [5.746, 4.946, 5.545], [6.527, 3.293, 9.491], [8.881, 2.617, 10.786], [1.703, 10.051, 6.091], [2.61, 2.012, 10.642], [5.947, 5.99, 10.862], [7.994, 7.636, 13.645], [6.451, 2.037, 11.706], [5.318, 7.782, 7.419], [0.31, 5.913, 6.87], [3.46, 8.271, 5.744], [2.438, 0.722, 9.68], [8.858, 8.914, 8.57], [5.643, 9.071, 8.352], [2.777, 8.82, 10.596], [2.117, 8.838, 8.169], [7.311, 4.863, 5.081], [4.976, 3.59, 5.029], [1.847, 2.175, 7.373], [2.095, 8.552, 6.571], [9.484, 7.539, 9.189], [1.212, 8.92, 12.572], [10.072, 10.447, 14.139], [9.296, 1.217, 5.911], [8.321, 6.886, 10.101], [6.713, 4.556, 16.353], [4.357, 10.012, 8.67], [9.771, 6.56, 7.896], [8.185, 6.162, 14.383], [6.4, 3.652, 7.862], [5.002, 7.804, 5.819], [8.697, 2.614, 5.335], [0.24, 7.948, 10.147], [8.28, 0.032, 5.362], [1.088, 2.11, 11.33], [7.556, 0.71, 9.562], [2.156, 6.372, 14.059], [8.892, 0.04, 8.841], [10.328, 2.087, 10.245], [1.934, 6.527, 11.43], [6.719, 10.214, 5.766], [3.318, 1.574, 5.507], [5.481, 2.404, 7.291], [0.623, 8.274, 15.24], [0.143, 9.012, 13.808], [8.514, 4.124, 5.893], [10.096, 0.51, 9.858], [6.064, 8.851, 5.141], [7.367, 2.096, 10.395], [3.474, 4.649, 12.543], [1.253, 4.799, 7.603], [2.129, 5.508, 12.677], [6.194, 2.396, 22.147], [8.847, 2.597, 19.826], [7.659, 2.394, 23.54], [9.109, 5.66, 17.886], [2.322, 2.879, 18.81], [0.941, 5.896, 22.15], [0.941, 9.401, 22.147], [0.944, 2.4, 22.157], [8.917, 9.41, 21.949], [3.705, 7.65, 23.906], [7.836, 8.045, 19.986], [0.983, 0.35, 16.879], [3.411, 2.262, 15.205], [6.511, 4.142, 23.969], [3.668, 9.411, 21.951], [9.267, 3.869, 16.971], [9.668, 8.752, 17.757], [3.703, 4.148, 23.917], [5.081, 7.645, 22.441], [7.663, 5.893, 23.539], [6.066, 9.026, 17.871], [1.266, 7.649, 23.959], [8.919, 2.397, 21.958], [5.075, 0.647, 22.439], [6.076, 4.211, 18.617], [6.017, 3.744, 13.806], [5.039, 2.466, 18.023], [10.325, 0.649, 22.442], [10.176, 2.496, 18.15], [6.457, 9.476, 19.712], [1.202, 1.219, 18.754], [6.516, 7.644, 23.965], [4.777, 7.273, 18.046], [3.17, 9.567, 19.801], [7.664, 9.398, 23.536], [3.932, 2.16, 19.759], [7.59, 8.557, 14.901], [5.033, 0.421, 20.283], [2.413, 5.896, 23.536], [6.19, 9.396, 22.151], [2.412, 2.398, 23.544], [8.951, 4.148, 23.913], [4.884, 3.874, 20.274], [1.259, 0.646, 23.968], [0.377, 4.459, 15.97], [6.654, 6.237, 18.584], [7.737, 2.919, 18.132], [7.516, 4.283, 20.14], [8.95, 0.646, 23.914], [4.75, 8.11, 20.079], [2.427, 0.818, 20.412], [9.574, 9.293, 19.748], [6.508, 0.647, 23.965], [10.075, 4.164, 20.298], [3.701, 0.649, 23.913], [1.263, 4.15, 23.971], [10.328, 7.649, 22.437], [8.477, 6.07, 19.834], [1.07, 8.936, 17.149], [10.327, 4.146, 22.445], [1.158, 9.496, 19.211], [8.918, 5.899, 21.953], [8.955, 7.65, 23.906], [3.671, 5.894, 21.953], [2.412, 9.401, 23.534], [3.668, 2.401, 21.959], [5.075, 4.143, 22.444], [0.761, 4.639, 12.917], [6.192, 5.892, 22.154], [4.364, 1.161, 16.502], [10.228, 7.407, 20.31], [4.754, 10.453, 15.025], [1.912, 5.419, 19.507], [0.922, 2.181, 14.115], [8.164, 0.18, 16.298], [5.31, 4.143, 11.594], [4.255, 5.348, 18.129], [3.372, 0.325, 18.143], [5.064, 1.45, 13.532], [0.03, 5.976, 14.479], [7.123, 7.834, 12.287], [3.709, 1.974, 11.796], [7.369, 6.837, 16.426], [7.975, 0.206, 19.353], [8.496, 3.111, 15.196], [6.18, 1.977, 15.568], [3.805, 4.971, 15.481], [5.283, 7.03, 16.185], [10.21, 0.856, 20.236], [2.827, 8.026, 17.998]]}, "structure_after_r2SCAN": {"cell_angstrom": [10.5, 10.5, 29.0], "elements": "O O O O Si O Si O O O O O Si O O Si Si Si O Si Si O O O Si O Si O O Si O O O Si O O O O O Si Si O O Si O O O O O Si Si O O O O O O Si Si O Si O O O Si Si O O Si O O Si O Hf Hf O O O O O O O O O O O O Hf O O Hf Hf O O O Hf Hf O O Hf O Hf Hf O Hf Hf Hf Hf O O Hf O Hf O O O O O O O O O O Hf O O O O Hf Hf Hf Hf O O O O Hf O Hf O O Hf O O Ra Ra Ra Dy O O Dy Dy O O Dy O O O Ra O O O", "tags": "010011110010000101000110111100010010000011101100100010111111000110101101212112222211122112221222111211121121112222121111211121222112122222212111111111111111111111", "positions_angstrom": [[7.958, 3.794, 7.389], [6.217, 8.472, 9.733], [5.118, 6.359, 5.089], [9.864, 5.05, 5.838], [2.89, 9.741, 9.265], [2.909, 3.319, 9.54], [6.671, 3.544, 14.869], [0.37, 3.1, 9.122], [9.252, 0.925, 7.541], [0.346, 1.408, 5.408], [9.343, 7.886, 12.921], [6.62, 9.999, 7.403], [1.799, 3.466, 8.352], [5.679, 4.941, 7.178], [5.818, 0.955, 5.23], [1.464, 8.034, 11.111], [1.825, 1.175, 6.085], [6.748, 7.167, 10.587], [1.164, 7.209, 6.296], [4.845, 2.131, 5.781], [5.746, 4.946, 5.545], [6.527, 3.26, 9.466], [8.878, 2.617, 10.753], [1.703, 10.051, 6.091], [2.575, 1.998, 10.568], [5.821, 5.878, 10.537], [7.803, 7.606, 13.451], [6.445, 2.015, 11.679], [5.318, 7.782, 7.419], [0.31, 5.913, 6.87], [3.46, 8.271, 5.744], [2.382, 0.732, 9.582], [8.858, 8.914, 8.57], [5.643, 9.071, 8.352], [2.769, 8.861, 10.592], [2.117, 8.838, 8.169], [7.311, 4.863, 5.081], [4.976, 3.59, 5.029], [1.847, 2.175, 7.373], [2.095, 8.552, 6.571], [9.442, 7.523, 9.178], [1.099, 8.855, 12.465], [9.822, 10.44, 13.807], [9.296, 1.217, 5.911], [8.263, 6.842, 10.039], [6.574, 4.676, 16.066], [4.357, 10.012, 8.67], [9.771, 6.56, 7.896], [8.019, 6.184, 14.25], [6.4, 3.652, 7.862], [5.002, 7.804, 5.819], [8.697, 2.614, 5.335], [0.209, 7.952, 10.081], [8.28, 0.032, 5.362], [1.09, 2.091, 11.3], [7.556, 0.694, 9.555], [1.971, 6.286, 13.849], [8.893, 0.033, 8.845], [10.324, 2.083, 10.232], [1.938, 6.509, 11.23], [6.719, 10.214, 5.766], [3.318, 1.574, 5.507], [5.481, 2.404, 7.291], [0.327, 8.239, 14.978], [-0.107, 8.998, 13.55], [8.514, 4.124, 5.893], [10.098, 0.504, 9.851], [6.064, 8.851, 5.141], [7.367, 2.083, 10.386], [3.255, 4.52, 12.338], [1.253, 4.799, 7.603], [1.952, 5.444, 12.454], [5.759, 2.46, 21.792], [8.429, 2.634, 19.478], [7.223, 2.457, 23.185], [8.756, 5.782, 17.609], [1.907, 2.945, 18.465], [0.505, 5.96, 21.795], [0.506, 9.464, 21.792], [0.508, 2.463, 21.802], [8.481, 9.473, 21.594], [3.27, 7.714, 23.551], [7.439, 8.123, 19.646], [0.58, 0.406, 16.534], [3.22, 2.034, 14.84], [6.076, 4.205, 23.614], [3.233, 9.474, 21.596], [8.879, 3.995, 16.677], [9.251, 8.816, 17.412], [3.268, 4.212, 23.562], [4.646, 7.708, 22.085], [7.228, 5.957, 23.184], [5.724, 9.077, 17.534], [0.831, 7.712, 23.604], [8.484, 2.461, 21.603], [4.64, 0.71, 22.084], [5.681, 4.298, 18.326], [5.832, 3.893, 13.523], [4.652, 2.56, 17.707], [9.89, 0.713, 22.087], [9.743, 2.534, 17.798], [6.064, 9.548, 19.37], [0.783, 1.301, 18.404], [6.081, 7.708, 23.61], [4.397, 7.327, 17.68], [2.769, 9.629, 19.44], [7.228, 9.462, 23.181], [3.508, 2.241, 19.409], [7.394, 8.589, 14.641], [4.622, 0.494, 19.934], [1.978, 5.96, 23.181], [5.755, 9.459, 21.795], [1.976, 2.461, 23.189], [8.516, 4.212, 23.558], [4.456, 3.948, 19.949], [0.824, 0.71, 23.613], [0.064, 4.518, 15.766], [6.267, 6.312, 18.303], [7.335, 3.0, 17.819], [7.1, 4.344, 19.837], [8.515, 0.709, 23.559], [4.36, 8.19, 19.73], [2.019, 0.881, 20.047], [9.163, 9.361, 19.389], [6.073, 0.71, 23.61], [9.662, 4.215, 19.951], [3.266, 0.713, 23.558], [0.827, 4.214, 23.616], [9.893, 7.713, 22.082], [8.072, 6.132, 19.512], [0.68, 9.001, 16.845], [9.892, 4.209, 22.09], [0.744, 9.574, 18.869], [8.483, 5.963, 21.598], [8.52, 7.714, 23.551], [3.235, 5.958, 21.598], [1.977, 9.465, 23.179], [3.233, 2.465, 21.603], [4.64, 4.206, 22.089], [0.52, 4.671, 12.609], [5.757, 5.956, 21.799], [4.183, 1.126, 16.252], [9.826, 7.485, 19.97], [4.895, 10.423, 14.909], [1.482, 5.521, 19.16], [0.602, 2.214, 14.048], [7.85, 0.287, 15.951], [5.136, 4.068, 11.415], [3.878, 5.418, 17.809], [2.999, 0.373, 17.79], [4.959, 1.39, 13.369], [-0.177, 5.967, 14.208], [6.863, 7.649, 12.148], [3.753, 1.928, 11.607], [7.093, 6.994, 16.212], [7.57, 0.298, 19.024], [8.266, 3.16, 14.876], [5.914, 2.165, 15.316], [3.646, 4.853, 15.18], [4.992, 7.045, 15.867], [9.804, 0.919, 19.897], [2.44, 8.104, 17.694]]}, "notes_on_the_results": {"known_limit": "Where our DFT code holds a lanthanide's 4f shell in the core, it uses pslibrary's PAW files with an added f projector. That projector was set by agreement with VASP, so a repeat in VASP isn't wholly independent. "}, "run_times": ["melt and quench of 2 cells with the learned potential PET-MAD, 64 runs (162 atoms): 3,016 to 5,166 s each on 4 vCPUs (AMD EPYC, Intel Xeon).", "r²SCAN relaxation in our DFT code, 126 runs (162 atoms): 286 to 3,027 s each on 16 vCPUs (AMD EPYC, Intel Xeon).", "HSE06 single point in our DFT code, 4 runs (162 atoms): 567 to 840 s each on 16 vCPUs (AMD EPYC)."]}